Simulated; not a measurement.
{"material": "amorphous Mg₀.₇Sc₀.₃O₁.₁₅ on monolayer WSe₂", "family": "amorphous insulators on monolayer channels", "design": {"channel": "WSe2", "host": "Mg", "guest": "Sc", "share": 0.3, "nitrogen": 0}, "what": "one periodic stack of amorphous Mg₀.₇Sc₀.₃O₁.₁₅ and monolayer WSe₂, with two interfaces", "formula": "Mg47Sc20W12H8O81Se24", "method": "A stack is periodic, with one perfect trigonal prismatic sheet of 12 formula units between the two faces of a film of the insulator. The film was melted and quenched alone by the learned potential PET-MAD, with every mass set to 25 u, and four hydrogens on each face, which extra anions balance (two H₂O in an oxide). Restraints kept it within 21 Å, the anions apart, and each hydrogen on an anion near its face. That potential, with D3's dispersion, laid the sheet on the film and set the stack's height. Then r²SCAN+rVV10 relaxed its atoms for up to about eight steps at Γ, and r²SCAN at one other k-point lined up the sheet and the film's middle by the potentials at their atoms. The insulator's edges are medians over 6 cells of the glass alone, which PET-MAD quenched and r²SCAN relaxed. They are from PBE0 with 1/ε∞ of exact exchange, in one snapshot of PET-MAD's zero-point and 300 K vibrations. The sheet is cut from the 2H crystal, as r²SCAN+rVV10 relaxes that. Its edges are the free sheet's in HSE06, each moved as spin–orbit coupling moves r²SCAN's. The code is our DFT code, but for the crystal, the spin–orbit shifts and the glass's ε∞, which are VASP's.", "check_against_measurements": {"summary": "This method failed its check, against 20 barriers for holes by photoemission on MoS₂ and WS₂ of one or more layers. A change of insulator was 1.31 eV off (root mean square), where 0.5 was allowed and predicting no change gives 1.28. The values were 1.0 eV off, and the worst, one each of TiO₂ and ZnO, 2.5 eV. Three changes of channel on silica were 0.95 eV off, against 0.57. Six conduction edges by internal photoemission were from 0.4 eV too low to 1.4 eV too high. These figures are from before hydrogen was tethered to the anions in the melt. The channel's gap, which the barrier for electrons subtracts, is unchecked, as are the density, the permittivity and the bonds.", "properties": {}}, "caveats": ["The barriers rest on the dipoles of the film's faces, which the potential and the assumed amount of hydrogen set, and the standard errors leave that out. The potential feels no long-range field, and nothing keeps a film unpolarised. So a stack's barriers are for the film's middle, between faces whose own can differ by 2 eV. An insulator that is grown on a sheet may meet it quite differently, and its screening of the sheet's gap isn't included.", "A stack has a gap if r²SCAN gives it over 0.3 eV at its one k-point. The others are averaged in, and the mean is unsound if they are the majority.", "By our own rule, a cell is partly crystallised if its cations' strongest Bragg peak is over half a perfect crystal's. Glassy ones have 0.15 to 0.4 of it, and some lie between.", "The hybrid's gaps of these glasses can miss those of real films by about 2 eV either way. Silica's is 9.9 eV against a measured 8.9 (Afanas'ev and Stesmans, 2000).", "The quick quench leaves defects in some films, such as molecules of water, or silicon with under four anions."], "this_stack": {"electron_barrier_ev": 2.132, "hole_barrier_ev": 1.912, "r2scan_gap_at_one_k_point_ev": 1.921}, "mean_of_all_stacks": {"electron_barrier_ev": 2.326, "hole_barrier_ev": 1.719, "percent_with_a_gap": 100.0}, "partly_crystallised": false, "strongest_bragg_peak_of_the_cations": 0.281, "closest_pair_across_without_hydrogen": {"atoms": "Se–O", "angstrom": 2.69}, "hydrogens_on_no_anion": 0, "oxygens_with_two_or_more_hydrogens": 0, "quench_ps": 15.3, "structure_from_learned_potential": {"lattice_angstrom": [[11.424, 0.0, 0.0], [-5.712, 9.894, 0.0], [0.0, 0.0, 24.383]], "sites_fractional": [["W", 0.1778, 0.6718, 0.0637], ["Se", 0.8457, 0.3404, 0.9943], ["Se", 0.8435, 0.339, 0.1324], ["W", 0.3461, 0.0071, 0.0628], ["Se", 0.0095, 0.6717, 0.9966], ["Se", 0.0108, 0.6724, 0.1316], ["W", 0.1779, 0.1743, 0.065], ["Se", 0.8449, 0.8405, 0.9956], ["Se", 0.8447, 0.84, 0.1315], ["W", 0.3435, 0.5055, 0.0642], ["Se", 0.0117, 0.1731, 0.9959], ["Se", 0.0098, 0.1732, 0.1326], ["W", 0.5103, 0.8397, 0.0632], ["Se", 0.1779, 0.5054, 0.9954], ["Se", 0.1773, 0.5063, 0.1323], ["W", 0.5105, 0.3392, 0.0636], ["Se", 0.1774, 0.0084, 0.9971], ["Se", 0.1803, 0.0057, 0.1312], ["W", 0.6777, 0.6728, 0.0635], ["Se", 0.343, 0.3389, 0.9958], ["Se", 0.3453, 0.3399, 0.133], ["W", 0.8442, 0.0072, 0.0637], ["Se", 0.5102, 0.6722, 0.9959], ["Se", 0.5111, 0.6738, 0.1315], ["W", 0.6778, 0.1761, 0.0625], ["Se", 0.3446, 0.8389, 0.9954], ["Se", 0.344, 0.8399, 0.1313], ["W", 0.8434, 0.5039, 0.0637], ["Se", 0.5105, 0.174, 0.9942], ["Se", 0.5105, 0.173, 0.1315], ["W", 0.0112, 0.8402, 0.0639], ["Se", 0.6776, 0.5061, 0.9953], ["Se", 0.6774, 0.5051, 0.1313], ["W", 0.0104, 0.34, 0.0639], ["Se", 0.6778, 0.0067, 0.995], ["Se", 0.6751, 0.0094, 0.1295], ["O", 0.1934, 0.8593, 0.7901], ["O", 0.2044, 0.5893, 0.7985], ["Sc", 0.8586, 0.3524, 0.6947], ["Mg", 0.5489, 0.8923, 0.4934], ["O", 0.0851, 0.0196, 0.2354], ["Mg", 0.1774, 0.2053, 0.2616], ["O", 0.1887, 0.4438, 0.7026], ["O", 0.487, 0.7065, 0.769], ["Sc", 0.0808, 0.3427, 0.3377], ["O", 0.0956, 0.9154, 0.3459], ["Mg", 0.0977, 0.2766, 0.5678], ["O", 0.4284, 0.6646, 0.6569], ["Sc", 0.561, 0.6571, 0.4155], ["O", 0.6414, 0.5416, 0.5068], ["Mg", 0.5208, 0.9756, 0.3887], ["O", 0.9362, 0.2734, 0.6224], ["O", 0.9941, 0.0478, 0.4368], ["Mg", 0.3174, 0.6381, 0.7256], ["O", 0.2636, 0.0527, 0.5556], ["O", 0.8965, 0.2197, 0.7317], ["O", 0.9328, 0.0235, 0.6916], ["Mg", 0.5101, 0.8519, 0.626], ["Mg", 0.8545, 0.9641, 0.4946], ["Mg", 0.1605, 0.6088, 0.6385], ["Sc", 0.6201, 0.6575, 0.5773], ["Mg", 0.0768, 0.6797, 0.5139], ["Sc", 0.9466, 0.093, 0.781], ["O", 0.3458, 0.4275, 0.8163], ["Mg", 0.5865, 0.2319, 0.7802], ["O", 0.1387, 0.7446, 0.2648], ["Mg", 0.8734, 0.9277, 0.6129], ["Sc", 0.6708, 0.4056, 0.5524], ["O", 0.9581, 0.5064, 0.6425], ["Mg", 0.6233, 0.7556, 0.2933], ["O", 0.4686, 0.047, 0.7987], ["O", 0.4558, 0.7736, 0.276], ["O", 0.5106, 0.2547, 0.6091], ["O", 0.7341, 0.9643, 0.7804], ["Mg", 0.5167, 0.1146, 0.6586], ["O", 0.6484, 0.3238, 0.2878], ["O", 0.7505, 0.3605, 0.4208], ["O", 0.708, 0.989, 0.6226], ["Mg", 0.1431, 0.0779, 0.6842], ["Mg", 0.1875, 0.9509, 0.2727], ["O", 0.1977, 0.25, 0.634], ["O", 0.028, 0.8832, 0.6419], ["O", 0.7142, 0.5319, 0.6173], ["Sc", 0.811, 0.5554, 0.781], ["Mg", 0.1996, 0.2471, 0.8346], ["O", 0.6552, 0.2795, 0.7033], ["O", 0.1875, 0.5685, 0.3441], ["O", 0.2313, 0.7411, 0.6987], ["O", 0.8003, 0.8045, 0.5427], ["O", 0.6592, 0.6265, 0.2507], ["Mg", 0.5384, 0.5051, 0.7989], ["O", 0.1525, 0.1848, 0.7507], ["Mg", 0.7246, 0.8025, 0.8136], ["Mg", 0.5469, 0.9152, 0.7891], ["Mg", 0.5703, 0.6587, 0.7044], ["O", 0.432, 0.4625, 0.5738], ["Mg", 0.4564, 0.2098, 0.4272], ["O", 0.4903, 0.2754, 0.5037], ["O", 0.3964, 0.9958, 0.2678], ["Sc", 0.8066, 0.1303, 0.5705], ["O", 0.2166, 0.2618, 0.5105], ["O", 0.3069, 0.0478, 0.6816], ["Mg", 0.4635, 0.1726, 0.3015], ["Mg", 0.3232, 0.6208, 0.5265], ["O", 0.7286, 0.7616, 0.6546], ["O", 0.9568, 0.0774, 0.5576], ["O", 0.5884, 0.6544, 0.8611], ["Mg", 0.5803, 0.3935, 0.6678], ["Mg", 0.3109, 0.6717, 0.4103], ["Mg", 0.3679, 0.3862, 0.3499], ["O", 0.8048, 0.8648, 0.3337], ["O", 0.0304, 0.248, 0.8321], ["O", 0.9118, 0.2442, 0.3969], ["O", 0.0511, 0.8149, 0.4736], ["O", 0.7595, 0.6817, 0.4229], ["O", 0.1861, 0.0837, 0.8629], ["O", 0.7082, 0.2408, 0.5438], ["O", 0.9386, 0.674, 0.8411], ["O", 0.7248, 0.9273, 0.2415], ["O", 0.9284, 0.903, 0.7973], ["O", 0.4302, 0.9665, 0.5998], ["Mg", 0.0705, 0.2528, 0.4545], ["O", 0.93, 0.3868, 0.2974], ["Mg", 0.0538, 0.3999, 0.7868], ["Sc", 0.9234, 0.6584, 0.6301], ["O", 0.9302, 0.6773, 0.7154], ["Mg", 0.9674, 0.427, 0.5704], ["O", 0.6819, 0.0583, 0.3334], ["Mg", 0.8473, 0.6951, 0.4971], ["Sc", 0.7288, 0.2606, 0.3469], ["O", 0.5313, 0.1499, 0.372], ["Mg", 0.0708, 0.8859, 0.8389], ["Sc", 0.9059, 0.7803, 0.3665], ["O", 0.4756, 0.4549, 0.7088], ["Mg", 0.0306, 0.5869, 0.3165], ["O", 0.2394, 0.7077, 0.4783], ["Mg", 0.0941, 0.6703, 0.7624], ["O", 0.7099, 0.6635, 0.7613], ["Sc", 0.2503, 0.8915, 0.4408], ["O", 0.4845, 0.5936, 0.3418], ["O", 0.492, 0.402, 0.4104], ["O", 0.1799, 0.8633, 0.9011], ["O", 0.3068, 0.1967, 0.3156], ["O", 0.7375, 0.045, 0.4884], ["Mg", 0.7245, 0.5133, 0.2807], ["O", 0.6359, 0.4063, 0.8064], ["Sc", 0.2227, 0.9164, 0.6139], ["O", 0.4341, 0.8219, 0.8563], ["Sc", 0.4125, 0.4094, 0.4903], ["Sc", 0.3338, 0.9315, 0.7341], ["Sc", 0.3781, 0.6348, 0.8375], ["Mg", 0.3183, 0.8147, 0.2995], ["O", 0.5386, 0.8174, 0.4188], ["Mg", 0.3332, 0.9162, 0.852], ["Mg", 0.2954, 0.3682, 0.7383], ["O", 0.1196, 0.7265, 0.5903], ["O", 0.8873, 0.5451, 0.5323], ["Sc", 0.8765, 0.8211, 0.7168], ["O", 0.2377, 0.3915, 0.2822], ["O", 0.5116, 0.7576, 0.5507], ["Mg", 0.8442, 0.0538, 0.3652], ["Mg", 0.6826, 0.4831, 0.4292], ["O", 0.01, 0.1417, 0.3142], ["Mg", 0.1412, 0.056, 0.4977], ["Mg", 0.336, 0.2472, 0.5843], ["Sc", 0.4717, 0.1069, 0.5405], ["Mg", 0.3157, 0.4729, 0.633], ["O", 0.5304, 0.967, 0.7053], ["Mg", 0.5745, 0.972, 0.265], ["O", 0.9772, 0.3125, 0.5092], ["Mg", 0.7423, 0.0264, 0.7018], ["Mg", 0.3378, 0.5828, 0.2937], ["O", 0.3226, 0.8426, 0.3771], ["Sc", 0.1483, 0.1001, 0.3754], ["Sc", 0.8083, 0.2505, 0.4657], ["O", 0.1837, 0.4979, 0.5806], ["O", 0.4545, 0.9978, 0.4722], ["O", 0.3836, 0.5605, 0.4593], ["O", 0.9298, 0.4688, 0.7636], ["O", 0.8773, 0.6153, 0.328], ["Mg", 0.9132, 0.9751, 0.2676], ["O", 0.1936, 0.3072, 0.3919], ["Mg", 0.0466, 0.2467, 0.6802], ["O", 0.2622, 0.0781, 0.4337], ["H", 0.9019, 0.3627, 0.2598], ["H", 0.1285, 0.7222, 0.2263], ["H", 0.7088, 0.896, 0.2041], ["H", 0.6212, 0.6052, 0.2144], ["H", 0.2044, 0.078, 0.901], ["H", 0.9479, 0.629, 0.8726], ["H", 0.1517, 0.7747, 0.915], ["H", 0.6047, 0.6345, 0.8976]]}, "structure_after_r2scan": {"lattice_angstrom": [[11.424, 0.0, 0.0], [-5.712, 9.894, 0.0], [0.0, 0.0, 24.383]], "sites_fractional": [["W", 0.1707, 0.6629, 0.0622], ["Se", 0.8377, 0.33, 0.9929], ["Se", 0.8357, 0.3283, 0.1308], ["W", 0.3373, 0.9952, 0.0612], ["Se", 0.0022, 0.6618, 0.9945], ["Se", 0.0031, 0.6624, 0.1305], ["W", 0.1692, 0.1622, 0.0637], ["Se", 0.8369, 0.8302, 0.9937], ["Se", 0.8384, 0.83, 0.1306], ["W", 0.3362, 0.4953, 0.0632], ["Se", 0.0036, 0.1621, 0.994], ["Se", 0.0025, 0.1626, 0.1318], ["W", 0.5019, 0.8281, 0.0623], ["Se", 0.1703, 0.4954, 0.994], ["Se", 0.1691, 0.4958, 0.1311], ["W", 0.5018, 0.3281, 0.062], ["Se", 0.1699, 0.9978, 0.9947], ["Se", 0.1724, 0.9948, 0.1306], ["W", 0.6701, 0.6628, 0.0624], ["Se", 0.3344, 0.3283, 0.9943], ["Se", 0.3367, 0.3286, 0.1319], ["W", 0.8369, 0.9967, 0.0625], ["Se", 0.5018, 0.6614, 0.9944], ["Se", 0.5035, 0.6629, 0.1314], ["W", 0.6697, 0.1645, 0.0611], ["Se", 0.3375, 0.8283, 0.9935], ["Se", 0.3363, 0.8296, 0.131], ["W", 0.836, 0.4945, 0.0623], ["Se", 0.5026, 0.1631, 0.9924], ["Se", 0.5026, 0.1621, 0.1302], ["W", 0.0044, 0.8303, 0.0622], ["Se", 0.6693, 0.4956, 0.9937], ["Se", 0.669, 0.494, 0.1302], ["W", 0.0025, 0.3284, 0.0624], ["Se", 0.6694, 0.9953, 0.9935], ["Se", 0.6672, 0.9982, 0.1292], ["O", 0.191, 0.8516, 0.7905], ["O", 0.2039, 0.5874, 0.7958], ["Sc", 0.8601, 0.3554, 0.6959], ["Mg", 0.5496, 0.8947, 0.4916], ["O", 0.0932, 0.0308, 0.23], ["Mg", 0.1789, 0.2117, 0.2605], ["O", 0.1941, 0.4474, 0.6993], ["O", 0.485, 0.7069, 0.7674], ["Sc", 0.0848, 0.3486, 0.3376], ["O", 0.0775, 0.9298, 0.3356], ["Mg", 0.0959, 0.2777, 0.5679], ["O", 0.4394, 0.6647, 0.6547], ["Sc", 0.5632, 0.6633, 0.4134], ["O", 0.6371, 0.5377, 0.5077], ["Mg", 0.5197, 0.9802, 0.387], ["O", 0.9324, 0.2743, 0.6237], ["O", 0.9997, 0.0509, 0.4387], ["Mg", 0.32, 0.6396, 0.7221], ["O", 0.2596, 0.0498, 0.5543], ["O", 0.901, 0.2257, 0.7341], ["O", 0.9326, 0.0264, 0.6929], ["Mg", 0.51, 0.853, 0.6261], ["Mg", 0.8571, 0.964, 0.4958], ["Mg", 0.1568, 0.6131, 0.635], ["Sc", 0.6166, 0.659, 0.5793], ["Mg", 0.0685, 0.6728, 0.5095], ["Sc", 0.9476, 0.0953, 0.7819], ["O", 0.3467, 0.4289, 0.8173], ["Mg", 0.5877, 0.2318, 0.7813], ["O", 0.1428, 0.7519, 0.2659], ["Mg", 0.8745, 0.929, 0.6142], ["Sc", 0.6664, 0.4033, 0.5528], ["O", 0.9574, 0.5099, 0.6433], ["Mg", 0.6374, 0.7636, 0.2942], ["O", 0.4673, 0.046, 0.7995], ["O", 0.4656, 0.7817, 0.2758], ["O", 0.5094, 0.2536, 0.6097], ["O", 0.7351, 0.9639, 0.7816], ["Mg", 0.5159, 0.1142, 0.6591], ["O", 0.6555, 0.3381, 0.2902], ["O", 0.746, 0.3573, 0.4224], ["O", 0.7085, 0.987, 0.6235], ["Mg", 0.145, 0.0812, 0.6845], ["Mg", 0.1968, 0.9648, 0.2705], ["O", 0.1972, 0.2503, 0.6331], ["O", 0.0291, 0.8852, 0.6445], ["O", 0.713, 0.5299, 0.6179], ["Sc", 0.8136, 0.5606, 0.7843], ["Mg", 0.202, 0.2466, 0.8343], ["O", 0.656, 0.2781, 0.7041], ["O", 0.1953, 0.5724, 0.3452], ["O", 0.2345, 0.7444, 0.6948], ["O", 0.8027, 0.8028, 0.5442], ["O", 0.6987, 0.6526, 0.2518], ["Mg", 0.5398, 0.5035, 0.7994], ["O", 0.1539, 0.1894, 0.7509], ["Mg", 0.7316, 0.8047, 0.8165], ["Mg", 0.5469, 0.9131, 0.7898], ["Mg", 0.5749, 0.6587, 0.7057], ["O", 0.4327, 0.4641, 0.574], ["Mg", 0.4549, 0.2082, 0.4276], ["O", 0.4828, 0.2724, 0.5048], ["O", 0.4045, 0.0062, 0.2651], ["Sc", 0.8052, 0.1291, 0.5712], ["O", 0.2175, 0.2691, 0.5103], ["O", 0.3067, 0.0476, 0.6823], ["Mg", 0.47, 0.1823, 0.3004], ["Mg", 0.3245, 0.6238, 0.5251], ["O", 0.7342, 0.76, 0.6556], ["O", 0.9565, 0.0786, 0.5586], ["O", 0.5868, 0.6556, 0.8609], ["Mg", 0.5816, 0.3926, 0.669], ["Mg", 0.3148, 0.6781, 0.4096], ["Mg", 0.3721, 0.3895, 0.3488], ["O", 0.8049, 0.8666, 0.3423], ["O", 0.0322, 0.2476, 0.835], ["O", 0.916, 0.2483, 0.3981], ["O", 0.0332, 0.7903, 0.4585], ["O", 0.7504, 0.68, 0.4248], ["O", 0.1926, 0.0834, 0.8625], ["O", 0.7024, 0.2353, 0.5439], ["O", 0.9212, 0.6811, 0.8483], ["O", 0.746, 0.9385, 0.2451], ["O", 0.9341, 0.9088, 0.7978], ["O", 0.4276, 0.9656, 0.6001], ["Mg", 0.0699, 0.2577, 0.454], ["O", 0.9355, 0.3971, 0.2999], ["Mg", 0.0474, 0.3984, 0.7912], ["Sc", 0.9188, 0.6613, 0.6316], ["O", 0.9316, 0.6789, 0.7169], ["Mg", 0.9618, 0.4259, 0.571], ["O", 0.6861, 0.0659, 0.3339], ["Mg", 0.8365, 0.6856, 0.4979], ["Sc", 0.7318, 0.2667, 0.348], ["O", 0.5315, 0.1538, 0.3709], ["Mg", 0.0714, 0.8851, 0.8392], ["Sc", 0.9194, 0.7883, 0.3793], ["O", 0.4816, 0.4547, 0.7125], ["Mg", 0.0414, 0.598, 0.3211], ["O", 0.2402, 0.7116, 0.4778], ["Mg", 0.0958, 0.6675, 0.7578], ["O", 0.7132, 0.6673, 0.7632], ["Sc", 0.2516, 0.8908, 0.4411], ["O", 0.4941, 0.5952, 0.3386], ["O", 0.4905, 0.3999, 0.4104], ["O", 0.1775, 0.8535, 0.9023], ["O", 0.3088, 0.2002, 0.3138], ["O", 0.7393, 0.0447, 0.4883], ["Mg", 0.7397, 0.5293, 0.2895], ["O", 0.6398, 0.407, 0.808], ["Sc", 0.2202, 0.9159, 0.6139], ["O", 0.4328, 0.8189, 0.8569], ["Sc", 0.4148, 0.414, 0.4896], ["Sc", 0.3345, 0.932, 0.7346], ["Sc", 0.3771, 0.6327, 0.8351], ["Mg", 0.3274, 0.826, 0.2961], ["O", 0.5315, 0.8191, 0.4165], ["Mg", 0.332, 0.9126, 0.852], ["Mg", 0.298, 0.373, 0.7383], ["O", 0.1106, 0.7285, 0.5865], ["O", 0.8811, 0.5372, 0.5306], ["Sc", 0.8801, 0.8251, 0.7181], ["O", 0.2407, 0.3976, 0.2812], ["O", 0.5137, 0.7604, 0.5491], ["Mg", 0.8455, 0.0575, 0.3652], ["Mg", 0.6809, 0.4824, 0.4285], ["O", 0.0162, 0.1462, 0.3155], ["Mg", 0.1495, 0.0734, 0.4968], ["Mg", 0.3374, 0.2499, 0.5835], ["Sc", 0.4718, 0.1067, 0.541], ["Mg", 0.3134, 0.4747, 0.6309], ["O", 0.5294, 0.9664, 0.7059], ["Mg", 0.5903, 0.9788, 0.2649], ["O", 0.9741, 0.311, 0.5109], ["Mg", 0.7424, 0.027, 0.7027], ["Mg", 0.3457, 0.5894, 0.2943], ["O", 0.3179, 0.8479, 0.3746], ["Sc", 0.1503, 0.1091, 0.3741], ["Sc", 0.8069, 0.2499, 0.4668], ["O", 0.1832, 0.5023, 0.579], ["O", 0.4548, 0.0005, 0.4713], ["O", 0.3867, 0.565, 0.4579], ["O", 0.9293, 0.4717, 0.7657], ["O", 0.8892, 0.6227, 0.3392], ["Mg", 0.9328, 0.9645, 0.2778], ["O", 0.1971, 0.3125, 0.3918], ["Mg", 0.048, 0.25, 0.6809], ["O", 0.2588, 0.0737, 0.432], ["H", 0.908, 0.3754, 0.2621], ["H", 0.1265, 0.7253, 0.2279], ["H", 0.7429, 0.9141, 0.2071], ["H", 0.665, 0.6287, 0.2149], ["H", 0.2156, 0.0803, 0.9001], ["H", 0.9244, 0.6403, 0.8823], ["H", 0.1457, 0.7582, 0.9052], ["H", 0.5979, 0.6343, 0.8979]]}, "definitions": "The barrier for holes is the channel's valence edge less the insulator's, and that for electrons is the insulator's conduction edge less the channel's. By our own rule, the glass's valence edge passes over one filled level for every 20 anions, which in oxides usually puts it 0.2 to 0.7 eV under the highest, and with nitrogen can put it further. Its conduction edge passes over up to as many empty levels that are spread over fewer than ten atoms.", "run_times": ["r²SCAN and HSE06 on the channel in our DFT code, 2 runs (3 to 12 atoms): 24 to 45 s each on 16 vCPUs (AMD EPYC, Intel Xeon).", "melt, quench and vibrations of the glass with PET-MAD, 6 runs (129 atoms): 1,053 to 1,224 s each on 4 vCPUs (Intel Xeon).", "r²SCAN relaxation of the glass in our DFT code, 6 runs (129 atoms): 95 to 346 s each on 16 vCPUs (AMD EPYC, Intel Xeon).", "levels of the glass in our DFT code, once with HSE06 and twice with dielectric-dependent PBE0, 6 runs (129 atoms): 349 to 527 s each on 16 vCPUs (AMD EPYC).", "melt and quench of the film with PET-MAD, 16 runs (156 atoms): 1,357 to 3,594 s each on 4 vCPUs (AMD EPYC, Intel Xeon).", "relaxation of the sheet on the film with PET-MAD and D3, 16 runs (192 atoms): 542 to 952 s each on 4 vCPUs (AMD EPYC).", "r²SCAN+rVV10 relaxation of the stack in our DFT code, 16 runs (192 atoms): 79 to 324 s each on 16 vCPUs (AMD EPYC, Intel Xeon)."]}